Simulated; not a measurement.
{"property": "capture of carriers at a defect's level", "host": "α-Al₂O₃", "formula": "Al2O3", "space_group": "R-3c", "defect": "Cl on a site of O next to an interstitial H", "symbol": "Cl_O–H_i", "level": "(+1/0)", "series": ["Capture at the levels of Cl_O–H_i in α-Al₂O₃", "Capture at the (+1/0) level of Cl_O in α-Al₂O₃, alone and with a neighbouring defect", "Capture at the (+1/0) level of H_i in α-Al₂O₃, alone and with a neighbouring defect"], "method": "Every value is calculated by DFT, and not measured, in our plane-wave PAW DFT code. Each is under its method's name: the screened hybrid HSE06; DD-r²SCAN, which is r²SCAN with a share of 1/ε∞ = 0.322 of unscreened exact exchange; the middle-range hybrid HISS; or plain r²SCAN, whose gap is too narrow. The cell has 190 sites, on r²SCAN's lattice, with one mean-value k-point and smooth cutoffs centred on 510 eV (HSE06 and HISS) and 540 eV (DD-r²SCAN and r²SCAN). Each charge's start came from a search of many sites, shapes and spins in r²SCAN and HSE06, on an earlier build. HSE06 relaxed those starts. To find two states that a downhill path joins, one charge's structure is then given the other charge and relaxed. Each method relaxed both states at those spins, and followed each along the line through the minima, with closed shells kept unpolarised. Lower electronic states were searched for at both minima's structures, and not at the other points. The points take a looser SCF tolerance than the default, which moved a test's energy by under 0.2 meV. Where the carrier leaves its orbital on the defect, the difference of the two curves is extended as a straight line. Levels have Kumagai and Oba's correction (Phys. Rev. B 89, 195205), and count from that method's own band edges. The ions beyond the cell are added, as a second vibration that a point charge displaces, to the relaxation energies, Huang–Rhys factors, light, barriers and cross-sections. Cross-sections follow Alkauskas, Yan and Van de Walle (Phys. Rev. B 90, 075202), on each method's anharmonic curves. All take HSE06's electron–phonon coupling with the bands within 26 meV of the edge, uncorrected for the cell's charge, and a point charge's Sommerfeld factor at HSE06's harmonic mean mass. That analysis is by our own code. There is no spin–orbit coupling, dispersion term, vibrational entropy or narrowing of the gap by vibrations.", "lab_check": {"result": "This kind missed most of the marks that were set before it was compared with measurements. Only its levels passed. The figures are HSE06's, mostly for Si, Ge and GaN, and no gate oxide or silicon nitride was checked.", "levels": "Passed in HSE06 and DD-r²SCAN, and missed in the other two. 55 of 57 were found, and missed by 0.13 eV on average (10% of the gap), and by up to 0.67. DD-r²SCAN's missed by 0.13, HISS's by 0.18 and r²SCAN's by 0.28. Differences within a host missed by 0.14 eV, which is 90% of their mean size, though those over 0.2 eV had the right sign in 93% of pairs. The only three in oxides (Ga₂O₃ and ZnO) were all about 0.4 eV too shallow (34 to 71% of their depth). HSE06's gaps of GaN and AlN are 8% too narrow, and the other hybrids' 5 to 16% too wide. Oxides' gaps may be further off.", "relaxation_energies": "Missed. 20 were too large by 0.17 eV on average (53% of the measured mean), as an offset and not a factor, and the other hybrids' were larger still. In GaN about 0.07 eV of that comes from how the measured ones are defined. Changes within a host were good to 28%, and those over 0.1 eV had the right sign in 96% of pairs. Ten phonon energies were 37% too low, largely as they leave out the ions beyond the cell.", "light": "Missed. All 16 energies were too low, by 0.45 eV on average (17%; DD-r²SCAN's missed by 12% and HISS's by 11%) and by up to 1.3 in ZnO, though changes over 0.2 eV within a host all had the right sign. Ten widths in GaN were within 11% on average, but their order was unreliable.", "cross_sections": "Missed badly. 30 of 44 got a value. The 16 that release under three times their relaxation energy were off by a median factor of 10, and by up to 10⁵. The other 14 were off by a median factor of about 6,000, and by up to 10¹⁰ or more, nearly all too low, as were all 7 at attractive centres.", "barriers": "Missed. The cross-sections' own had a value for only 11, which missed by 0.02 eV on average, or as much as their size. Of the 16 classical barriers on the curves, 8 were under 0.1 eV, and the rest were 0.12 to 2.3 eV. So a high barrier or a small cross-section here doesn't show that the real capture is slow."}, "known_error": "A random sample, of 69 levels of 25 defects, was repeated in HSE06 in a cell about twice as large, at one k-point. In gaps over 2 eV the levels moved by 0.3% of the gap on average, the relaxation energies by 1.5% of their mean and the barriers by 5% of theirs. In narrower gaps those were 1.3%, 7% and 27%, the last mostly in a few cases. Cross-sections typically moved under twofold, but at worst by over 10⁵ (in Ge). By the later, fuller set of those repeats, about one in nine distances between the minima, and one in seven Huang–Rhys factors, moved by 10% or more. Searching 26 crossings in all coordinates changed their barriers by about 20% of their mean, and lowered 5 by over 0.1 eV. In a small cell, VASP's HSE06 repeated 172 sums of the two relaxation energies to 0.3% of their mean in the wider gaps, and to 0.5% in the narrower. In one more it ended in another electronic state, and was 55% higher. A barrier that rests on an extended curve is rough. Searching 61 defects again, with three times the random moves, found a lower state at 7 of their 183 stable charges (4%).", "definitions": "Q is the mass-weighted distance along the straight line from the higher charge's minimum (x = 0) to the lower's (x = 1). A charge's relaxation energy is its energy at the other's structure above its own minimum. Its phonon energy is from the cell's curvature along Q about that minimum, and its Huang–Rhys factor counts the phonons in its relaxation. A barrier on the curves is the least classical energy at which the two states meet, with the carrier at its band's edge. Tunnelling or a crossing off the line can make a real activation energy far lower, and a repulsive centre's field adds to it. Marcus's is (released − λ)²/4λ, for the mean relaxation energy λ, where the two are within twofold. A capture is inverted if it releases more than the final charge's relaxation energy. Light's energies are vertical ones, between the level and that band's edge. They're given where they lie in the gap and both charges keep the carrier on the defect, and don't show that it glows. A width is at half height, for a Gaussian. It takes one vibration along the line for all those in the cell, and so is narrower than they would give wherever soft and stiff ones both take part. A cross-section is for direct capture by many phonons alone, into one final structure, and is the coefficient over √(3kT/m), with the density-of-states mass. It leaves out capture through excited or hydrogen-like states, other vibrations, Auger capture and light, so a real one can be far larger. The carrier is taken to be in its band, though many oxides trap holes by themselves. A host's atom between the sites, with an empty site beside it, has sometimes just swung aside by about 1 Å, with its bonds whole. A small v is a vacancy.", "notes_with_values_in_HSE06_unless_they_name_another_method": ["Some of these results are doubtful; see the notes after them."], "band_gap_eV": {"HSE06": 8.11, "DD-r²SCAN": 10.15, "HISS": 9.45, "r²SCAN": 7.15}, "level_above_valence_band_eV": {"HSE06": 4.1, "DD-r²SCAN": 5.2, "HISS": 4.72, "r²SCAN": 3.36}, "distance_between_the_minima_u½Å": {"HSE06": 2.77, "DD-r²SCAN": 3.0, "HISS": 2.96, "r²SCAN": 2.75}, "longest_move_of_an_atom_Å": {"HSE06": 0.39, "DD-r²SCAN": 0.43, "HISS": 0.42, "r²SCAN": 0.38}, "part_of_each_relaxation_energy_from_ions_beyond_the_cell_eV": 0.39, "states": [{"charge": 1, "net_spin_μB": 1, "structure_in_HSE06": "One H lies between the sites, with 2 Al at 1.83 to 1.93 Å and 6 O at 2.00 to 2.08 Å. One Cl lies on a 4-fold site of O, with 4 Al at 2.14 to 2.26 Å and 8 O at 2.66 to 2.76 Å. Those two atoms are 3.64 Å apart. Only an atom's twelve nearest neighbours are counted, and others may be as near as the last.", "relaxation_energy_eV": {"HSE06": 2.43, "DD-r²SCAN": 2.71, "HISS": 2.72, "r²SCAN": 2.31}, "phonon_energy_meV": {"HSE06": 50, "DD-r²SCAN": 50, "HISS": 50, "r²SCAN": 49}, "Huang_Rhys_factor": {"HSE06": 45.0, "DD-r²SCAN": 50.0, "HISS": 50.0, "r²SCAN": 43.0}}, {"charge": 0, "net_spin_μB": 0, "structure_in_HSE06": "One H lies between the sites, with 2 Al at 1.54 to 1.64 Å. One Cl lies on a 4-fold site of O, with 4 Al at 2.15 to 2.38 Å and 7 O at 2.64 to 2.76 Å. Those two atoms are 3.64 Å apart.", "relaxation_energy_eV": {"HSE06": 2.49, "DD-r²SCAN": 2.71, "HISS": 2.73, "r²SCAN": 2.45}, "phonon_energy_meV": {"HSE06": 52, "DD-r²SCAN": 51, "HISS": 51, "r²SCAN": 52}, "Huang_Rhys_factor": {"HSE06": 44.0, "DD-r²SCAN": 49.0, "HISS": 49.0, "r²SCAN": 43.0}}], "electron_capture": {"reaction": "Cl_O–H_i(+1) + e⁻ → Cl_O–H_i(0)", "centre": "attractive", "energy_released_eV": {"HSE06": 4.02, "DD-r²SCAN": 4.95, "HISS": 4.73, "r²SCAN": 3.79}, "Marcus's_barrier_eV": {"HSE06": 0.25, "DD-r²SCAN": 0.46, "HISS": 0.37, "r²SCAN": 0.21}, "emitted_light_eV": {"HSE06": 1.53, "DD-r²SCAN": 2.24, "HISS": 2.0, "r²SCAN": 1.34}, "its_width_at_0_K_eV": {"HSE06": 0.84, "DD-r²SCAN": 0.86, "HISS": 0.87, "r²SCAN": 0.83}, "absorbed_light_that_frees_the_carrier_eV": {"HSE06": 6.45, "DD-r²SCAN": 7.66, "HISS": 7.45, "r²SCAN": 6.1}, "doubts_on_the_cross_section": "An attractive centre often captures much faster through its hydrogen-like states.", "direct_multiphonon_cross_section_at_300_K_cm²": {"HSE06": 1e-15, "DD-r²SCAN": 2.1e-18, "HISS": 3.2e-17, "r²SCAN": 3.7e-15}, "its_range_among_the_hybrids_in_decades": 2.7, "in_HSE06": {"coupling_eV_per_u½Å": 0.11, "coupling_taken_at": "Cl_O–H_i(0)", "Sommerfeld_factor_at_300_K": 10.0, "coefficient_at_300_K_cm³_per_s": 2e-08, "cross_section_cm²": {"150 K": 9.2e-16, "450 K": 1.8e-15}, "its_activation_energy_near_300_K_eV": 0.03}}, "hole_capture": {"reaction": "Cl_O–H_i(0) + h⁺ → Cl_O–H_i(+1)", "centre": "neutral", "energy_released_eV": {"HSE06": 4.1, "DD-r²SCAN": 5.2, "HISS": 4.72, "r²SCAN": 3.36}, "Marcus's_barrier_eV": {"HSE06": 0.27, "DD-r²SCAN": 0.57, "HISS": 0.36, "r²SCAN": 0.1}, "emitted_light_eV": {"HSE06": 1.67, "DD-r²SCAN": 2.49, "HISS": 2.0, "r²SCAN": 1.05}, "its_width_at_0_K_eV": {"HSE06": 0.83, "DD-r²SCAN": 0.86, "HISS": 0.87, "r²SCAN": 0.79}, "absorbed_light_that_frees_the_carrier_eV": {"HSE06": 6.58, "DD-r²SCAN": 7.9, "HISS": 7.44, "r²SCAN": 5.81}, "doubts_on_the_cross_section": "With the coupling at Cl_O–H_i(0) instead, HSE06 gives 6.9e-21 cm².", "direct_multiphonon_cross_section_at_300_K_cm²": {"HSE06": 2.4e-19, "DD-r²SCAN": 1.1e-22, "HISS": 2.5e-20, "r²SCAN": 1.8e-17}, "its_range_among_the_hybrids_in_decades": 3.3, "in_HSE06": {"coupling_eV_per_u½Å": 0.0067, "coupling_taken_at": "Cl_O–H_i(+1)", "Sommerfeld_factor_at_300_K": 1.0, "coefficient_at_300_K_cm³_per_s": 1.9e-12, "cross_section_cm²": {"150 K": 1.5e-19, "450 K": 5.7e-19}, "its_activation_energy_near_300_K_eV": 0.04}}, "agreement_between_methods": {"the_level_lies": {"in the gap's upper half": "HSE06 and DD-r²SCAN", "in the gap's lower half": "HISS and r²SCAN"}, "the_lower_barrier_on_the_curves_is": {"the electron's": "HSE06 and DD-r²SCAN", "neither, within 0.05 eV or both too high": "HISS", "the hole's": "r²SCAN"}, "the_electron's_capture_is": {"inverted": "HSE06, DD-r²SCAN, HISS and r²SCAN"}, "the_hole's_capture_is": {"inverted": "HSE06, DD-r²SCAN, HISS and r²SCAN"}, "range_of_λ_among_the_hybrids_as_percent_of_its_mean": 10}, "atoms_in_HSE06": {"orbital_that_takes_the_carrier": "By Löwdin's projections at x = 0.5 and one k-point, which can make like atoms differ, it has 48% on H1 (mostly s), 7% on O1 (mostly p), 6% on Al1 (mostly p), 6% on O3 (mostly p), 6% on O2 (mostly p) and 6% on O5 (mostly p), and 1% on the half of the atoms that is furthest from the defect.", "bonds_and_near_distances_that_change_most_Å_from_+1_to_0": ["Al1–O7 2.038 → 2.428", "Al1–O8 1.969 → 2.297", "Al2–H1 1.931 → 1.637", "Al1–H1 1.831 → 1.540", "Al2–O10 1.955 → 2.087", "Al2–O9 1.958 → 2.088"], "columns": "atom | place at x = 0, in Å from the defect's middle | move to x = 1, in Å | moments at x = 0 and 1, in μB | Bader charges likewise", "nearest_atoms": ["H1 | 0.39 -0.70 -1.63 | 0.00 -0.02 -0.09 | 0.39 0.00 | -0.09 -0.79", "Cl1 | -0.39 0.70 1.63 | 0.05 -0.03 -0.07 | 0.00 0.00 | -0.93 -0.93", "Al1 | 0.45 -0.82 0.19 | -0.06 0.06 -0.38 | 0.08 0.00 | 2.57 2.55", "Al2 | 0.42 -0.70 -3.56 | 0.00 -0.01 0.20 | 0.05 0.00 | 2.59 2.58", "O1 | -0.52 -2.10 -2.72 | -0.07 -0.10 -0.04 | 0.07 0.00 | -1.70 -1.73", "O2 | -0.33 0.81 -2.73 | -0.05 0.09 -0.04 | 0.06 0.00 | -1.71 -1.73", "O3 | 2.10 -0.81 -2.72 | 0.11 0.00 -0.03 | 0.06 0.00 | -1.71 -1.73", "O4 | 1.34 0.70 -0.50 | 0.05 0.07 0.00 | 0.07 0.00 | -1.70 -1.73", "O5 | -1.32 -0.59 -0.54 | -0.10 0.01 -0.01 | 0.07 0.00 | -1.69 -1.72", "O6 | 1.20 -2.27 -0.53 | 0.03 -0.04 0.03 | 0.06 0.00 | -1.72 -1.73", "Al3 | 0.54 2.34 2.64 | -0.01 -0.04 0.00 | 0.00 0.00 | 2.57 2.57", "Al4 | -2.28 0.71 0.63 | 0.00 0.00 0.01 | 0.00 0.00 | 2.57 2.57", "Al5 | 0.51 -0.77 3.09 | 0.01 -0.03 -0.07 | 0.00 0.00 | 2.58 2.58", "O7 | 1.86 -0.71 1.66 | 0.06 0.00 0.05 | 0.00 0.00 | -1.71 -1.70", "O8 | -0.30 -1.96 1.62 | -0.01 -0.01 0.02 | 0.00 0.00 | -1.71 -1.71", "O9 | -1.04 -0.70 -4.87 | -0.01 0.01 0.02 | 0.00 0.00 | -1.72 -1.72", "O10 | 1.15 0.57 -4.86 | 0.01 0.00 0.02 | 0.00 0.00 | -1.72 -1.72"]}, "curves_in_HSE06": {"columns": "x | Q in u½Å | the cell's energy in eV above its own minimum, of Cl_O–H_i(+1) | of Cl_O–H_i(0). Brackets mark a point that the curve leaves out, as one charge's electrons are changing their state there or before it, and a dash one that wasn't obtained.", "points": ["-0.98 | -2.72 | 2.628 | (7.273)", "-0.74 | -2.06 | 1.422 | (5.754)", "-0.50 | -1.39 | 0.618 | 4.416", "-0.26 | -0.71 | 0.153 | 3.193", "0.00 | 0.00 | 0.000 | 2.093", "0.25 | 0.69 | 0.136 | 1.216", "0.50 | 1.38 | 0.530 | 0.560", "0.75 | 2.08 | 1.166 | 0.146", "1.00 | 2.77 | 2.033 | 0.000", "1.25 | 3.45 | 3.114 | 0.157", "1.48 | 4.09 | 4.304 | 0.619", "1.71 | 4.72 | (5.523) | 1.424", "1.93 | 5.35 | – | 2.629"]}, "host_crystal": {"primitive_cell_Å": ["-4.7596 0.0000 0.0000", "2.3798 -4.1219 0.0000", "-2.3798 1.3740 4.3321"], "supercell_matrix": [[-2, -3, -1], [0, 2, -1], [3, 0, -1]], "nearest_image_Å": 12.7, "means_over_directions_in_r²SCAN": {"optical_permittivity": 3.1, "static_permittivity": 10.1, "mean_longitudinal_optical_phonon_meV": 108}, "masses_of_one_band_and_valley_in_HSE06": {"electron": {"density_of_states": 0.38, "harmonic_mean": 0.38}, "hole": {"density_of_states": 2.1, "harmonic_mean": 0.9}}}, "notes_on_the_results": {"notes_with_values_in_HSE06_unless_they_name_another_method": ["Cl_O–H_i(+1) is never the lowest charge (a negative U), by at least 1.11 eV: +2 and 0 are equal at 5.21 eV from the valence band's edge."]}, "run_times": ["HSE06 relaxation and search for lower electronic states in our DFT code, 3 runs (191 atoms): 20 to 23 s each on one H100.", "HSE06 in our DFT code: both charges' relaxations, the points of both curves, and the searches for lower electronic states (191 atoms): 174 s on one H100.", "HSE06 relaxation of the perfect supercell, and band edges in the primitive cell, in our DFT code (190 atoms): 22 s on one H200.", "HSE06 electron–phonon couplings with the band edges in our DFT code (191 atoms): 118 s on one H100.", "DD-r²SCAN in our DFT code: both charges' relaxations, the points of both curves, and the searches for lower electronic states (191 atoms): 247 s on one H100.", "DD-r²SCAN relaxation of the perfect supercell, and band edges in the primitive cell, in our DFT code (190 atoms): 14 s on one H200.", "HISS in our DFT code: both charges' relaxations, the points of both curves, and the searches for lower electronic states (191 atoms): 185 s on one H100.", "HISS relaxation of the perfect supercell, and band edges in the primitive cell, in our DFT code (190 atoms): 28 s on one H200.", "r²SCAN in our DFT code: both charges' relaxations, the points of both curves, and the searches for lower electronic states (191 atoms): 539 s on 32 vCPUs (Intel Xeon 6975P-C).", "r²SCAN relaxation of the perfect supercell, and band edges in the primitive cell, in our DFT code (190 atoms): 12 s on 32 vCPUs (AMD EPYC)."]}